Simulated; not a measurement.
{"formula": "BeZnSn2As4", "space_group": "I-4", "property": "point defect", "of": {"defect": "Al on Sn's site", "site": ["Sn", "2d", 0, 0.5, 0.75]}, "method": {"name": "HSE06 supercell at one k-point, with the atoms held where r²SCAN left them after a search in PBEsol, and corrected for its size", "program": "VASP 6.6.1, with our DFT code for the band gap and the permittivities, and pydefect 0.10.1 for the correction", "known_error": "Only two deep acceptors' levels were checked, which were 0.06 and 0.13 eV deeper than measured."}, "notes": ["Charges from +1 to −1 were calculated, in a supercell of 48 atoms whose images lie 10.7 Å apart. There, at one mean-value k-point, away from Γ, VASP relaxed nine defect structures with PBEsol, and then, with r²SCAN, the best at each charge that the defect held. A relaxation stops, often at its first step in the second functional, once it is predicted to gain under 4 meV more in the first or 8 meV in the second, and that gain is counted. One that runs out of steps may have up to 50 meV left. The size correction (after Kumagai and Oba) uses a static permittivity of 14.3 to 14.4 by axis. Of two sites it is on the one that is lowest at a charge of −1, by 0.01 eV in PBEsol. Its other charges were started only there, and on another site its levels may differ.", "Only the nearest neighbours are listed, so longer bonds may be left out.", "A shallow level's depth isn't the hybrid's own, since the model takes its mass and permittivity from the study in r²SCAN.", "The remaining notes are on the crystal's structure and ground state.", "With spin–orbit coupling a gap in r²SCAN is usually too narrow, so it needn't be nearer the real one than the gap without."], "caution": "Some of these results are doubtful; see the notes after them.", "structure": {"cell": {"a": 5.73, "c": 11.554}, "sites": [["Be", "2a", 0, 0, 0], ["Zn", "2c", 0, 0.5, 0.25], ["Sn", "2b", 0, 0, 0.5], ["Sn", "2d", 0, 0.5, 0.75], ["As", "8g", 0.2119, 0.2362, 0.1197]], "relaxed_in": "r²SCAN", "starting_structure": "a calculated one from the Open Quantum Materials Database"}, "values": {"host_band_gap_eV": 1.15, "stable_charges": [0, -1], "transition_levels": [{"charges": "0/-1", "above_valence_band_eV": 0.03, "below_conduction_band_eV": 1.12, "kind": "shallow acceptor"}]}, "ground_state": {"method": "r²SCAN", "program": "our DFT code", "energy_above_hull_meV_per_atom": 5, "magnetic_order": "none"}, "notes_on_the_results": {"notes": ["VASP then ran HSE06 on two of the defect's structures and on the perfect cell, with the atoms held. Those are the states that were stable in r²SCAN or might become so, and the hybrid hasn't tested any other charge. The valence-band top is the perfect cell's highest level, moved by r²SCAN's step from its k-point to the true top, and the gap of 1.2 eV is HSE06's by our DFT code. These values leave out spin–orbit coupling, which narrows the ground state's gap by 0.11 eV.", "As the Fermi level rises through the gap, the defect's charge goes from 0 to −1. (0/−1) is shallow: no deeper state of its hole was found, and a hydrogen-like model with a calculated band mass of 0.39 free-electron masses binds it by roughly 0.026 eV. No positive state was found to be stable in the gap.", "Counting from the valence-band top, the study from r²SCAN's energies, in the same gap, has (0/−1) shallow, about 0.026 eV from the valence-band top by a hydrogen-like model.", "At a charge of −1, it has 4 As at 2.47 Å, where Sn had 4 As at 2.61 Å.", "In HSE06 some of the charge is in a band at a charge of 0, so that state is left out.", "These further numbers aren't settled. A state at a charge of 0 isn't counted, since some of the charge is in a band. If it is counted, then by HSE06's own states, at 0 and −1, (0/−1) lies 0.18 eV inside the valence band. The energy of so spread a hole depends on the cell. At its one k-point, the perfect crystal's highest filled level lies 0.49 eV below the valence-band top, and the hole gains up to 0.11 eV by exchange with itself.", "The remaining notes are on the crystal's structure and ground state.", "At its size, the gap in r²SCAN is typically 20 to 40% too narrow, by our tests, and can be under half the real one."]}, "run_times": {"this_property": ["Our DFT code, r²SCAN single point (8 atoms, 4×4×4 k-mesh): 10 s on 4 vCPUs (Intel Xeon Platinum 8488C).", "Our DFT code, HSE06 single point with band energies (8 atoms, 75 k-points, bands at 2 k-points): 56 s on 16 vCPUs (AMD EPYC).", "Our DFT code, r²SCAN single point with band energies (8 atoms, 5×5×5 k-mesh, bands at 4 k-points): 11 s on 4 vCPUs (Intel Xeon Platinum 8488C).", "Our DFT code, r²SCAN DFPT Γ-point phonons, permittivity and Born charges with their ground state (8 atoms, 200 k-points, further k-points of its own for the field's response): 5.3 min on 4 vCPUs (Intel Xeon 6975P-C).", "pydefect, finite-size charge corrections, 9 runs: 2 to 3 s each on 4 vCPUs, summing to 20 s.", "Its runs, timed or not, include those on the perfect crystal, and the semilocal search for the defect's structures."]}}